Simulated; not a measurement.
{"formula": "Y5Co2Ir", "space_group": "I4/mcm", "property": "electric field gradients and quadrupole couplings", "method": {"name": "r²SCAN", "program": "dft", "known_error": "These runs use the DFT code's usual PAW data, as the ground state did."}, "notes": ["The gradients are for atoms at rest. Vzz is the tensor's principal value of largest size. A coupling is the size of eQVzz/h, for the isotope's tabulated quadrupole moment Q (Stone, IAEA, INDC(NDS)-0833, 2021). A site's number counts its element's sites in the structure's order.", "Spin–orbit coupling is left out, which can move the gradients at and beside Ir. In our tests it moved some heavy elements' by next to nothing, and Bi's in Bi₂Se₃ by over half.", "The remaining notes are on the crystal's structure and ground state.", "r²SCAN puts the magnetic metals Cr, Fe and Co too low in energy beside many of their compounds, so one that has been made can seem unstable, most of all where that element is among its competing phases.", "r²SCAN can give a metal moments that are too large, or that the real one lacks, and can choose the wrong order."], "caution": "Some of these results are doubtful; see the notes after them.", "structure": {"cell": {"a": 7.059, "c": 14.693}, "sites": [["Y", "4c", 0, 0, 0], ["Y", "16l", 0.1785, 0.6785, 0.1446], ["Co", "8h", 0.3919, 0.8919, 0], ["Ir", "4a", 0, 0, 0.25]], "relaxed_in": "r²SCAN", "starting_structure": "a calculated one from the Alexandria database"}, "values": {"sites": {"Y1": {"Vzz_1e21_V_per_m2": 4.98, "asymmetry": 0.04}, "Y2": {"Vzz_1e21_V_per_m2": 3.87, "asymmetry": 0.24}, "Co": {"Vzz_1e21_V_per_m2": 5.68, "asymmetry": 0.15, "isotope": "59Co", "quadrupole_coupling_size_MHz": 57.7, "highest_NQR_line_MHz": 12.3}, "Ir": {"Vzz_1e21_V_per_m2": -19.2, "asymmetry": 0.28, "Vzz_axis": "along c", "isotope": "191Ir", "quadrupole_coupling_size_MHz": 379, "highest_NQR_line_MHz": 192}}}, "ground_state": {"method": "r²SCAN", "program": "dft", "energy_above_hull_meV_per_atom": 49, "magnetic_order": "antiferromagnetic", "kind_of_order_is_decided_in_this_method": false}, "notes_on_the_results": {"notes": ["By Löwdin's projections in the DFT code, Ir's d orbitals hold 8.17 electrons, and dxy + dx²−y² − (dxz + dyz)/2 − dz² is +0.01, with z along the axis of Vzz. These counts move charge from anions to cations, so they compare only between sites with like neighbours, and to about 0.03 electron. A positive imbalance makes Vzz more positive, but uneven p orbitals, which aren't counted, often outweigh it.", "The gradient at Ir is less sure than the known error says.", "At Y1, Y2 and Co, a coarser mesh of k-points may change the gradient by up to a quarter, or by 0.04 × 10²¹ V/m² where it is small.", "The gradients are those of the magnetic state, whose order, uneven filling of the orbitals or slight distortion can give a site a gradient or an asymmetry that the structure's symmetry forbids. Where it makes a site's atoms differ, the largest is given. Vzz runs from +3.58 to +3.87 at Y2 and from +1.83 to +5.68 at Co. An NQR line leaves out the hyperfine field of that order, which would split it.", "The remaining notes are on the crystal's structure and ground state.", "In its magnetic order, a distortion strains the crystal by up to 0.6%, which is averaged out in the structure that is given."]}, "run_times": {"this_property": ["r²SCAN single point with electric field gradients (32 atoms, 144 k-points, spin-polarised): 4.5 min on 16 vCPUs (Intel Xeon).", "r²SCAN single point with electric field gradients on a coarser k-mesh as a check (32 atoms, 72 k-points, spin-polarised): 3.5 min on 16 vCPUs (Intel Xeon).", "r²SCAN single point (32 atoms, 128 k-points, spin-polarised): 5.4 min on 16 vCPUs (AMD EPYC).", "Together these used 3.6 vCPU-hours."]}}